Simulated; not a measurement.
{"formula": "Ag2Bi2PdO6", "space_group": "C2/m", "property": "relaxed structure and formation energy", "method": {"name": "r²SCAN", "program": "dft", "known_error": "On oxides and halides in our tests, it missed measured formation enthalpies by 0.07 eV per atom and volumes by 1% on average. Its competing phases and elements may have used any of our builds. Put on one zero, their energies agreed within 0.13 meV per atom in nine of ten, but about one magnetic run in fifty ended in another state."}, "notes": ["A learned potential took the relaxation's first steps, and DFT finished it. No distortion of lower symmetry was looked for, except any that an order of spins or orbitals brings, so the crystal may be unstable against one.", "The values with spin–orbit coupling rest on a further run, with no atom moved. All the others leave it out. In our tests on four compounds of Pb, formation energies lay 0.12 eV per atom below measured enthalpies on average without the coupling, and 0.03 below with it.", "The hull is built from a list of measured and predicted phases of these elements, in the same method. Most of those were relaxed by a learned potential and then loosely by DFT, which in a few left the potential's cell as it was.", "In our tests the cohesive energies of 22 transition metals missed by 0.4 eV per atom on average, and a compound carries its elements' errors in proportion.", "Without spin–orbit coupling, which lowers free atoms of Tl, Pb, Bi and Po, the cohesive energy is too high.", "A label such as O1 counts that element's sites, in the structure's order.", "Our list of phases has no other structure of this formula, so none was compared.", "r²SCAN puts Cu's and Ag's filled d levels too high, so such a compound's gap is typically 0.8 to 1.5 eV too narrow, and can close."], "caution": "Some of these results are doubtful; see the notes after them.", "structure": {"cell": {"a": 5.729, "b": 10.833, "c": 6.19, "beta": 94.27}, "sites": [["Ag", "4g", 0, 0.1335, 0], ["Bi", "4h", 0, 0.3434, 0.5], ["Pd", "2c", 0, 0, 0.5], ["O", "4i", 0.3211, 0, 0.6614], ["O", "8j", 0.1304, 0.136, 0.3197]], "relaxed_in": "r²SCAN", "before_relaxation": {"source": "a calculated one from the Alexandria database", "space_group": "C2/m", "cell": {"a": 5.868, "b": 10.751, "c": 6.391, "beta": 97.38}, "sites": [["Ag", "4g", 0, 0.1361, 0], ["Bi", "4h", 0, 0.3414, 0.5], ["Pd", "2c", 0, 0, 0.5], ["O", "4i", 0.3267, 0, 0.6617], ["O", "8j", 0.1203, 0.141, 0.3228]]}}, "values": {"formation_energy_eV_per_atom": -0.647, "energy_above_hull_meV_per_atom": 140, "cohesive_energy_eV_per_atom": 3.51, "band_gap_eV": 0.57, "gap_is_direct": false, "least_direct_gap_eV": 0.87, "density_g_per_cm3": 7.25, "volume_Å3_per_atom": 17.41, "magnetic_order": "none", "formation_energy_with_spin_orbit_eV_per_atom": -0.568, "band_gap_with_spin_orbit_eV": 0.53, "least_direct_gap_with_spin_orbit_eV": 0.81, "dimensions_of_bonding": 3, "is_polar": false, "nearest_neighbours_Å": {"Pd–O": 2.02, "Ag–O": 2.06, "Bi–O": 2.25}, "neighbours": {"Ag": "2 O at 2.06 Å (178° apart) and 1 Ag at 2.89 Å", "Bi": "6 O (2 at 2.25, 2 at 2.33 and 2 at 2.64 Å)", "Pd": "6 O (4 at 2.02 and 2 at 2.03 Å) [PdO₆ octahedron, angles 85 to 95°]", "O1": "1 Pd at 2.03 Å and 2 Bi at 2.25 Å", "O2": "1 Pd at 2.02 Å, 1 Ag at 2.06 Å (Pd–O–Ag 113°) and 2 Bi at 2.33 and 2.64 Å"}, "shortest_distances_of_other_pairs_Å": {"Bi–Pd": 3.33, "Bi–Bi": 3.39, "Ag–Pd": 3.42, "Ag–Bi": 3.84}, "lowest_mixture_of_other_formulas": [{"formula": "Bi3Pd3O11", "space_group": "Pn-3", "share_of_atoms": 0.421, "formation_energy_eV_per_atom": -0.884, "structure_is_by_analogy": true}, {"formula": "Ag5BiO4", "space_group": "P2_1/c", "share_of_atoms": 0.364, "formation_energy_eV_per_atom": -0.448, "structure_is_from": "the Materials Project"}, {"formula": "Bi2O3", "space_group": "P2_1/c", "share_of_atoms": 0.157, "formation_energy_eV_per_atom": -1.284, "structure_is_from": "the Materials Project"}, {"formula": "BiPd2O4", "space_group": "P-1", "share_of_atoms": 0.058, "formation_energy_eV_per_atom": -0.861, "structure_is_from": "the Materials Project"}], "energy_above_that_mixture_meV_per_atom": 140}, "notes_on_the_results": {"notes": ["With a gap as narrow as this crystal's, r²SCAN can put the wrong valley lowest, as it does in Ge.", "Through its 6 O, Bi shares edges with 3 Bi and 3 Pd. Through its 6 O, Pd shares edges with 6 Bi. That count leaves out Ag.", "The formation energy is relative to fcc Ag, rhombohedral Bi, fcc Pd (ferromagnetic in r²SCAN, unlike the real metal; the moments lower that metal by about 10 meV per Pd atom) and O₂ molecules.", "No lower state came from starting with parallel or opposed spins.", "The band gap is indirect, from a point near k = (0.3, 0.01, −0.31) to the zone-boundary point k = (0, 1, 0.5). The least direct gap lies at a point near k = (0.39, 0.38, 0.45). Here k is in the reciprocal axes of the conventional cell.", "Spin–orbit coupling changes the gap by at most a third, and on average narrows the direct gaps by under a third of the least one, so the bands are taken not to be inverted by it."]}, "run_times": {"relaxation_and_ground_state": ["The learned potential PET-MAD, first guess at the structure, which DFT may not use (11 atoms): 11 s on 4 vCPUs (Intel Xeon).", "r²SCAN single point, 4 runs (11 atoms, 60 k-points): from 7 s (light settings) to 17 s (spin-polarised, light settings) on 4 vCPUs (AMD EPYC), summing to 49 s.", "r²SCAN single point (11 atoms, 288 k-points): 5 s on 16 vCPUs (AMD EPYC).", "r²SCAN relaxation, 2 runs (11 atoms): 11 s (240 k-points, 2 steps) and 14 s (5×5×5 k-mesh, 9 steps) on 16 vCPUs (AMD EPYC).", "r²SCAN single point with band energies (11 atoms, 120 k-points, bands at 213 k-points): 12 s on 16 vCPUs (AMD EPYC).", "r²SCAN single point with band energies, 2 runs (11 atoms, 120 k-points): 15 s (bands at 40 k-points) and 19 s (bands at 45 k-points) on 4 vCPUs (AMD EPYC).", "r²SCAN+SOC single point with band energies, 2 runs (11 atoms, 60 k-points): 10 s (bands at 14 k-points) and 15 s (with a search for the band edges over many further k-points) on 16 vCPUs (AMD EPYC).", "Together these used 24 vCPU-minutes."]}}